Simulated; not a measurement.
{"formula": "Sc4RhAl", "space_group": "F-43m", "property": "Bader charges", "method": {"name": "r²SCAN, with Bader's analysis of an all-electron density by linearised augmented plane waves (LAPW), on the structure that was relaxed by PAW", "program": "The DFT code, after a first analysis in the DFT code", "known_error": "LAPW is used since a first analysis by PAW showed a very flat density between the atoms. There a small change of the density can create, remove or multiply the electrons outside the atoms, and the DFT code warns that even a small error or strain can change an atom's charge by over 1 e. We give no figure for LAPW's own error, and these values are for one functional, one volume and one k-mesh, and for its default basis. A larger basis can still change or remove a faint maximum."}, "notes": ["Sites are numbered by element in the order of the structure's list, and are given only where an element's atoms differ by 0.05 e or more.", "A Bader charge is not an oxidation state: in a salt it's usually smaller, and in an alloy it also counts how the atoms share the space.", "Our own script averages the atoms' charges, and gives any maximum of the density on a bond between two like atoms of a non-metal or metalloid to those atoms.", "Electrons between the atoms, as in an electride, count as an atom's unless the density has a maximum there."], "values": {"mean_charges_e": {"Sc": 1.19, "Rh": -2.85, "Al": -1.77}, "charges_of_unlike_sites_e": {"Sc1": 1.36, "Sc2": 0.96, "Sc3": 1.3}, "mean_basin_volumes_Å3": {"Sc": 14.8, "Rh": 33.9, "Al": 30.5}, "electrons_outside_the_atoms_per_formula_unit": 0.13}, "structure": {"cell": {"a": 12.592}, "sites": [["Sc", "16e", 0.104, 0.104, 0.104], ["Sc", "24f", 0.3125, 0, 0], ["Sc", "24g", 0.5554, 0.25, 0.25], ["Rh", "16e", 0.8928, 0.8928, 0.8928], ["Al", "16e", 0.3303, 0.3303, 0.3303]], "relaxed_in": "r²SCAN", "starting_structure": "a calculated one from the Alexandria database"}, "ground_state": {"method": "r²SCAN", "program": "dft", "energy_above_hull_meV_per_atom": 0, "magnetic_order": "none"}, "notes_on_the_results": {"notes": ["The density has maxima away from the nuclei, whose 0.13 electrons per formula unit belong to no atom.", "Those maxima are faint: on the way to a nearby nucleus the density falls by at most 0.88%. The charges of a formula unit's atoms add up to the electrons outside the atoms, and so depend on them too.", "A run by PAW on the same build, with a cutoff of 700 eV, has 0.14 electrons per formula unit outside the atoms, and the same charges within 0.01 e."]}, "run_times": {"this_property": ["r²SCAN single point with Bader charges (24 atoms, 6×6×6 k-mesh): 25 s on 16 vCPUs (AMD EPYC).", "r²SCAN all-electron LAPW single point with Bader charges (24 atoms, 6×6×6 k-mesh): 7.7 min on 4 vCPUs (Intel Xeon).", "r²SCAN single point with Bader charges (24 atoms, 6×6×6 k-mesh, 700 eV cutoff): 58 s on 4 vCPUs (Intel Xeon).", "Together these used 41 vCPU-minutes."]}}